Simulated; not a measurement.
{"subject": "Diffusion of one Mg adatom on Ge(100)-(2×1), with one H on each dimer atom", "series": ["Adatoms on Ge(100)-(2×1), with one H on each dimer atom, in which the adatom changes"], "substrate": "The cell has Ge₅₆H₂₄ and one adatom, in 11.31 × 11.31 Å at 90°, and is 26.2 Å high. The slab was cut from the bulk crystal, with 7 atomic layers and an H-capped back. The lowest 2 layers and their H are held. Its lattice constants are r²SCAN+rVV10's. The clean slab was relaxed in each semilocal method, also from one random shake, which found nothing lower by over 0.02 eV.", "method": {"r²SCAN+rVV10": "Plane-wave PAW in the DFT code, with a cutoff of 510 eV (the middle of a smooth one), 2 × 2 k-points shifted off Γ, Gaussian smearing of 0.01 eV extrapolated to zero, and a dipole correction. Spin is collinear, with a free moment. Each site and saddle is converged to 0.03 eV/Å on DFT's own forces, and each saddle's DFT curvature along its path is negative or nearly zero, unless a doubt says otherwise. Forces had an SCF tolerance of 1e-6 eV an atom, which is looser than the default. Each energy had the default, and the program's search for lower electronic states.", "rev-vdW-DF2": "Converged in the same way in the same cell, with a cutoff of 510 eV. r²SCAN+rVV10's points didn't give its barriers, so it had a search of its own, from those paths.", "PBEsol": "Converged in the same way in the same cell, with a cutoff of 510 eV. Its points began at r²SCAN+rVV10's, and it had no search of its own for other sites or paths.", "HSE06+D3(BJ)": "Single points on r²SCAN+rVV10's structures, at 510 eV, with the search for lower electronic states. D3 has its published weights, under which its coefficients can jump along a path, so the barriers are HSE06's without it. Only each route's highest saddle was repeated.", "search": "The learned potential PET-MAD-S v1.6.0, corrected to this case's 39 r²SCAN+rVV10 points, proposed the structures. From 16 unlike places it found 4 sites and traced 3 paths between sites. Exchange with the surface's atoms isn't covered. Every energy here is DFT's, but which sites a saddle joins, and the stability of each point in other directions, rest on that corrected potential. Two uncorrected potentials also relaxed starts on and between the surface's caps. DFT tried 4 proposals of theirs, which gave no site under the lowest until then. Routes that stop at a minimum beneath the surface weren't sought.", "left_out": "The energies have no zero-point or thermal part, and no spin–orbit coupling. The cell is neutral, and the surface has no defects but those named."}, "known_errors": ["Against 87 measured barriers on flat faces, mostly of metals, r²SCAN+rVV10's median error is 26% (0.08 eV), more often too high than too low, which misses our mark of 20%. Between cases that share an adatom or a substrate and differ by over 0.1 eV, it has the right order in 169 of 186 pairs, with a mean error of 47% of the mean difference. The measurements have errors too, and those of different laboratories sometimes differ severalfold. Only 9 of them aren't on metals (Ge(001), Si(001), TiO2(110), graphene), and there the median error is 31% (0.09 eV), or 26% in PBEsol.", "Against 26 measured adsorption energies of metal atoms, nearly all on metals, r²SCAN+rVV10's median error is 26% (0.53 eV; always guessing the measured median gives 15%), and it binds too strongly in 21. That misses our mark of 10%.", "A harder search from other starts, begun on another potential, was made for 19 random cases of this sort (4 slower ones, on the less symmetric faces above all, had not ended, and may do worse). It changed 1 of 18 barriers by over 0.03 eV (+0.12 eV), and 3 more had a value in only one of the searches. Rearranged structures are only met by chance, and it met one over 0.1 eV below the usual search's lowest in 4 of those cases. In one its lowest site was 0.1 eV (3%) lower.", "Thicker or wider slabs of this sort weren't tried with an adatom."], "meanings": "An adsorption energy is from the clean slab and the free atom, and is negative where the atom binds. A barrier for hopping is the highest saddle on the lowest route that was found from the adatom's lowest site to a copy of it, less that site's energy. A structure counts as rearranged, and not as a site, if an atom of the slab has left its place, or if the adatom lies over 2 Å below where it would touch the slab from above (by covalent radii). Hydrogen isn't counted in that height, and at a site the hydrogens may have turned, and one may have left its atom, by up to 4.2 Å.", "doubts": ["Some of these results are doubtful; see the notes after them."], "energies_eV": {"barrier for hopping, in the easiest direction": {"r²SCAN+rVV10": 0.185, "rev-vdW-DF2": 0.131, "PBEsol": 0.328, "HSE06": 0.094}, "barrier for hopping, in any other direction": {"r²SCAN+rVV10": 0.231, "rev-vdW-DF2": 0.19, "PBEsol": 0.381, "HSE06": 0.117}, "adsorption energy at the search's lowest site, which is only metastable": {"r²SCAN+rVV10": -0.346, "rev-vdW-DF2": -0.328, "PBEsol": -0.527, "HSE06+D3(BJ)": -0.537}, "adsorption energy in a structure with a surface bond to H opened": {"r²SCAN+rVV10": -0.87, "rev-vdW-DF2": -0.7, "PBEsol": -0.686}}, "agreement_between_methods": ["The barrier for hopping spans 0.234 eV among these 4 methods, or 127% of their mean size.", "The adsorption energy spans 0.209 eV among these 4 methods, or 48% of their mean size.", "The adsorption energy in a structure with a surface bond to H opened spans 0.184 eV among these 3 methods, or 24% of their mean size.", "In HSE06 the saddle that is given here for another direction is the lower one, so there it gives the easiest direction's barrier.", "They agree on the sign of each energy that more than one of them gives."], "rates_per_second": {"about": "At 25, 100, 250 and 400 °C, for crossing one copy of that saddle from the site that its barrier counts from, by transition-state theory with no tunnelling or recrossing. Every method takes r²SCAN+rVV10's prefactors, which treat the adatom alone, on a held slab, as a quantum harmonic oscillator. The prefactors haven't been checked against measurements, and an error of 0.1 eV in a barrier changes a rate 49-fold at 25 °C and 5.6-fold at 400 °C.", "hopping, in the easiest direction": {"prefactor": "4.0e12, 4.0e12, 4.0e12, 4.0e12 (from vibrations of 1.5, 2.5 and 3.0 THz at the site, and 1.4 and 2.1 THz across the saddle)", "note": "The barrier is under 3 kT from 100 °C in HSE06, and from 250 °C in rev-vdW-DF2. The motion is then no longer by separate hops, and the rate is only a scale.", "r²SCAN+rVV10": "3.0e9, 1.3e10, 6.6e10, 1.6e11", "rev-vdW-DF2": "2.4e10, 6.8e10, 2.2e11, 4.1e11", "PBEsol": "1.1e7, 1.5e8, 2.8e9, 1.4e10", "HSE06": "1.0e11, 2.1e11, 4.9e11, 7.9e11", "fastest_over_slowest": "9.0e3, 1.4e3, 1.8e2, 56"}, "hopping, in any other direction": {"prefactor": "4.0e12, 4.0e12, 4.0e12, 4.0e12 (assumed to be that for hopping in the easiest direction, so these rates may be tenfold off or more)", "note": "The barrier is under 3 kT from 250 °C in HSE06. The motion is then no longer by separate hops, and the rate is only a scale.", "r²SCAN+rVV10": "5.0e8, 3.0e9, 2.4e10, 7.4e10", "rev-vdW-DF2": "2.5e9, 1.1e10, 5.9e10, 1.5e11", "PBEsol": "1.5e6, 2.9e7, 8.5e8, 5.6e9", "HSE06": "4.2e10, 1.0e11, 3.0e11, 5.3e11", "fastest_over_slowest": "2.9e4, 3.7e3, 3.5e2, 95"}}, "routes_in_r²SCAN+rVV10": {"barrier for hopping, in the easiest direction": "The route runs along the dimer rows. On the corrected potential the route has 1 move, of 4.0 Å, and advances by (2.8, 2.8) Å.", "barrier for hopping, in any other direction": "The route runs across the dimer rows. On the corrected potential the route has 4 moves, of 3.3, 2.0, 2.0 and 3.3 Å, and advances by (5.7, -5.7) Å."}, "sites_and_saddles_in_r²SCAN+rVV10": {"lowest site": {"nearest_neighbours_A": "1 H at 3.04, 2 H at 3.05, 1 H at 3.06, 2 Ge at 3.12, 1 Ge at 3.61, 3 Ge at 3.62, 1 Ge at 3.70", "height_over_the_clean_slab's_outermost_atom_A": -0.3, "most_displaced_atom_of_the_slab": "Ge, by 0.08 Å", "adatom's_Bader_charge_e": 0.52, "adatom's_Hirshfeld_moment_muB": 0.0, "highest_filled_and_lowest_empty_level_at_the_sampled_k_points_from_the_vacuum_eV": {"r²SCAN+rVV10": [-4.28, -3.49], "HSE06+D3(BJ)": [-4.39, -3.29]}, "atoms_around_the_adatom_A": "Mg 0.00 0.00 0.00; H -3.02 0.17 0.33; H -0.16 3.03 0.33; H 0.17 -3.03 0.33; H 3.04 -0.16 0.33; Ge 1.47 -1.47 -2.33; Ge -1.46 1.47 -2.33; Ge -3.39 0.54 -1.12; Ge 0.55 -3.40 -1.12; Ge -0.54 3.40 -1.12; Ge 3.40 -0.54 -1.12; Ge 0.01 0.00 -3.70"}, "saddle of the hop in the easiest direction": {"energy_over_the_lowest_site_eV": 0.185, "nearest_neighbours_A": "1 H at 2.56, 1 H at 2.57, 2 Ge at 3.93", "height_over_the_clean_slab's_outermost_atom_A": 1.33, "most_displaced_atom_of_the_slab": "H, by 0.03 Å", "adatom's_Bader_charge_e": 0.24, "adatom's_Hirshfeld_moment_muB": 0.0, "highest_filled_and_lowest_empty_level_at_the_sampled_k_points_from_the_vacuum_eV": {"r²SCAN+rVV10": [-4.57, -3.54], "HSE06+D3(BJ)": [-4.75, -3.36]}, "adatom's_rough_share_of_the_motion_along_the_path": 1.0, "atoms_around_the_adatom_A": "Mg 0.00 0.00 0.00; H -1.54 1.55 -1.33; H 1.56 -1.55 -1.33; Ge -1.96 1.97 -2.78; Ge 1.97 -1.96 -2.78; H -4.39 -1.26 -1.33; H -1.25 -4.40 -1.33; H 1.27 4.40 -1.33; H 4.41 1.26 -1.33"}, "saddle of the hop in another direction": {"energy_over_the_lowest_site_eV": 0.231, "nearest_neighbours_A": "1 H at 2.97, 1 H at 3.07", "height_over_the_clean_slab's_outermost_atom_A": 2.26, "most_displaced_atom_of_the_slab": "H, by 0.02 Å", "adatom's_Bader_charge_e": 0.1, "adatom's_Hirshfeld_moment_muB": 0.0, "highest_filled_and_lowest_empty_level_at_the_sampled_k_points_from_the_vacuum_eV": {"r²SCAN+rVV10": [-4.71, -3.56], "HSE06+D3(BJ)": [-4.92, -3.37]}, "adatom's_rough_share_of_the_motion_along_the_path": 0.99, "atoms_around_the_adatom_A": "Mg 0.00 0.00 0.00; H 1.17 1.54 -2.25; H -1.65 -1.28 -2.25; Ge 0.81 1.92 -3.70; Ge -2.03 -0.92 -3.70; H -1.34 4.06 -2.26"}, "structure with a surface bond to H opened": {"found": "Apart from the search, by a relaxation that began with the atom inside such a bond. Here one Ge–H bond has gone from 1.54 to 4.27 Å, with that H 1.70 Å from the adatom. Any other method relaxed this structure.", "nearest_neighbours_A": "1 H at 1.70, 1 Ge at 2.57", "height_over_the_clean_slab's_outermost_atom_A": 0.99, "most_displaced_atom_of_the_slab": "H, by 2.89 Å, with its neighbours 1 Mg at 1.70 Å", "adatom's_Hirshfeld_moment_muB": 0.0, "atoms_around_the_adatom_A": "Mg 0.00 0.00 0.00; H -0.36 0.68 1.51; Ge 0.60 -0.97 -2.31; H 3.05 2.17 -1.01; H -2.87 2.49 -0.99; Ge 1.58 0.81 -3.70"}}, "in_the_other_searches": {"rev-vdW-DF2": {"lowest site": {"nearest_neighbours_A": "1 H at 2.97, 1 H at 2.98, 1 H at 2.99, 1 H at 3.00, 1 Ge at 3.25, 1 Ge at 3.26, 1 Ge at 3.64, 2 Ge at 3.65, 1 Ge at 3.66", "size_of_the_adatom's_moment_muB": 0.0}, "saddle of the easiest hop": {"nearest_neighbours_A": "2 H at 2.62", "size_of_the_adatom's_moment_muB": 0.0}}}, "clean_surface": {"band_edges_on_a_Γ_centred_2x2_mesh_from_the_vacuum_eV": {"r²SCAN+rVV10": [-4.9, -3.54], "HSE06+D3(BJ)": [-5.07, -3.34]}, "the_same_at_the_k_points_of_the_adatom's_runs,_which_can_miss_the_edges": {"r²SCAN+rVV10": [-4.93, -3.54], "HSE06+D3(BJ)": [-5.11, -3.32]}}, "free_atom": {"moment_muB": {"r²SCAN+rVV10": 0.0, "rev-vdW-DF2": 0.0, "PBEsol": 0.0, "HSE06+D3(BJ)": 0.0}}, "notes_on_the_results": {"doubts": ["The search's lowest site opens no bond of the surface's caps. A separate start, with the atom inside one of the surface's bonds to H, ended with one Ge–H bond open, 0.52 eV lower in r²SCAN+rVV10. So any barriers are those of a metastable adatom, and the barrier to that reaction wasn't calculated.", "For the lowest site, the program warned in HSE06+D3(BJ) that D3's coefficients switch near this geometry, which affects the adsorption energy."]}, "run_times": ["r²SCAN+rVV10 relaxation of a clean slab (80 atoms): 104 s on 16 vCPUs (AMD EPYC).", "search for sites and paths on the learned potential PET-MAD-S v1.6.0 (81 atoms): 176 s on 8 vCPUs (Intel Xeon).", "r²SCAN+rVV10 single points that steer the search in the DFT code, 18 runs (81 atoms): 10 to 18 s each on one H100.", "search for sites and paths on the learned potential PET-MAD-S v1.6.0, corrected to the DFT points so far, 9 runs (81 atoms): 107 to 1,028 s each on 8 vCPUs (AMD EPYC, Intel Xeon).", "r²SCAN+rVV10 points that settle a minimum, and its search for lower states, in the DFT code, 6 runs (81 atoms): 28 to 60 s each on one H100.", "r²SCAN+rVV10 points that settle a saddle, and its search for lower states, in the DFT code, 4 runs (81 atoms): 33 to 49 s each on one H100.", "search for sites between the caps, on the learned potential PET-MAD-S v1.6.0 (81 atoms): 48 s on 16 vCPUs (Intel Xeon).", "search for sites between the caps, on the learned potential PET-OMat-S v1.0.0 (81 atoms): 40 s on 16 vCPUs (Intel Xeon).", "r²SCAN+rVV10 single point of a clean slab, with the search for lower states, in the DFT code (80 atoms): 138 s on 16 vCPUs (AMD EPYC).", "r²SCAN+rVV10 states of a free atom in the DFT code (1 atoms): 47 s on 8 vCPUs (AMD EPYC).", "r²SCAN+rVV10 single point of a clean slab, for its band edges, in the DFT code (80 atoms): 9 s on one H200.", "rev-vdW-DF2 relaxation of a clean slab, 2 runs (80 atoms): 44 to 374 s each on 16 vCPUs (AMD EPYC 9755, Intel Xeon 6975P-C).", "rev-vdW-DF2 points that settle a minimum, and its search for lower states, in the DFT code, 4 runs (81 atoms): 25 to 41 s each on one H100.", "PBEsol relaxation of a clean slab, 2 runs (80 atoms): 28 to 129 s each on 16 vCPUs (Intel Xeon).", "PBEsol points that settle a minimum, and its search for lower states, in the DFT code, 3 runs (81 atoms): 25 to 50 s each on one H100.", "r²SCAN+rVV10 single points for the adatom's vibrations in the DFT code, 3 runs (81 atoms): 17 to 22 s each on one H100.", "rev-vdW-DF2 single point of a clean slab, with the search for lower states, in the DFT code (80 atoms): 160 s on 16 vCPUs (AMD EPYC).", "rev-vdW-DF2 states of a free atom in the DFT code (1 atoms): 17 s on 8 vCPUs (AMD EPYC).", "rev-vdW-DF2 points that settle a saddle, and its search for lower states, in the DFT code, 3 runs (81 atoms): 35 to 54 s each on one H100.", "rev-vdW-DF2 single points that steer the search in the DFT code, 11 runs (81 atoms): 10 to 20 s each on one H100.", "PBEsol single point of a clean slab, with the search for lower states, in the DFT code (80 atoms): 98 s on 16 vCPUs (Intel Xeon).", "PBEsol states of a free atom in the DFT code (1 atoms): 8 s on 8 vCPUs (AMD EPYC).", "PBEsol points that settle a saddle, and its search for lower states, in the DFT code, 2 runs (81 atoms): 36 to 45 s each on one H100.", "HSE06+D3(BJ) single point of a clean slab, with the search for lower states, in the DFT code (80 atoms): 1,901 s on 32 vCPUs (AMD EPYC 9755).", "HSE06+D3(BJ) states of a free atom in the DFT code (1 atoms): 50 s on 8 vCPUs (AMD EPYC 9755).", "HSE06+D3(BJ) single point of a clean slab, for its band edges, in the DFT code (80 atoms): 112 s on 32 vCPUs (AMD EPYC 9755).", "HSE06+D3(BJ) single points, with the search for lower states, in the DFT code (81 atoms): 89 s on one H100."]}